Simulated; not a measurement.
{"formula": "AgPbAsS3", "space_group": "P2_1/c", "property": "effective masses", "method": {"name": "r²SCAN without spin–orbit coupling or phonons, as the bare bands' conductivity masses, averaged over each edge's carriers at 300 K", "program": "The DFT code and BoltzTraP2 26.3.1", "known_error": "Without spin–orbit coupling, masses in compounds of Tl, Pb, Bi, Po or At can be far off, and in our tests on two lead chalcogenides were about four times the measured ones or more."}, "notes": ["A carrier's mass is the harmonic mean over directions.", "The distance to the next band is the least at one k-point, among the states within 0.1 eV of the edge.", "Spin–orbit coupling on its heavy atoms can change the masses markedly.", "Coordinates of k are in the reciprocal axes of the conventional cell.", "The remaining notes are on the crystal's structure and ground state.", "r²SCAN puts Cu's and Ag's filled d levels too high, so such a compound's gap is typically 0.6 to 1.1 eV too narrow, and can close.", "With spin–orbit coupling a gap in r²SCAN is usually too narrow, so it needn't be nearer the real one than the gap without."], "caution": "The crystal's structure or ground state is in some doubt; see the notes after the results.", "values": {"electron_mass_mₑ": 0.66, "electron_masses_by_direction_mₑ": {"at 14° from [10−1]": 0.48, "along b": 0.67, "at 2° from [101]": 1.0}, "electron_density_of_states_mass_mₑ": 1.0, "effective_density_of_conduction_states_at_300_K_per_cm3": 2.7e+19, "conduction_bottom_at": "near k = (0.4, 0, −0.29)", "distance_to_the_next_conduction_band_eV": 0.18, "hole_mass_mₑ": 1.6, "hole_masses_by_direction_mₑ": {"at 19° from a": 0.79, "along b": 3.3, "at 19° from the normal to the ab plane": 4.1}, "hole_density_of_states_mass_mₑ": 3.2, "effective_density_of_valence_states_at_300_K_per_cm3": 1.4e+20, "valence_top_at": "near k = (0.4, 0, −0.29)", "distance_to_the_next_valence_band_eV": 0.0}, "structure": {"cell": {"a": 6.045, "b": 12.667, "c": 7.417, "beta": 90.12}, "sites": [["Ag", "4e", 0.1931, 0.2367, 0.3909], ["Pb", "4e", 0.2581, 0.5877, 0.3393], ["As", "4e", 0.2729, 0.5937, 0.8488], ["S", "4e", 0.0958, 0.1277, 0.6556], ["S", "4e", 0.2794, 0.0497, 0.1636], ["S", "4e", 0.381, 0.7159, 0.6434]], "relaxed_in": "r²SCAN", "starting_structure": "a measured one from the Crystallography Open Database"}, "ground_state": {"method": "r²SCAN", "program": "dft", "energy_above_hull_meV_per_atom": 0, "magnetic_order": "none"}, "notes_on_the_results": {"notes": ["The remaining notes are on the crystal's structure and ground state.", "The ground state's band edges weren't searched for again with spin–orbit coupling, so its gap with that may be too wide."]}, "run_times": {"this_property": ["r²SCAN single point with band energies, 6 runs (24 atoms, 18 k-points): from 17 s (bands at 38 k-points) to 57 s (bands at 320 k-points) on 16 vCPUs (AMD EPYC), summing to 4.1 min.", "r²SCAN single point with band energies (24 atoms, 18 k-points, bands at 2 k-points): 18 s on 4 vCPUs (AMD EPYC).", "BoltzTraP2, band interpolation and Boltzmann transport (24 atoms, 10 bands, 754 irreducible k-points): 17 s on 4 vCPUs (AMD EPYC).", "Together these used 67 vCPU-minutes."]}}